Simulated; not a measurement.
{"formula": "Rb2AuI5", "space_group": "I4mm", "property": "spin–orbit splittings at the band edges", "method": {"name": "r²SCAN with spin–orbit coupling", "program": "dft", "known_error": "In our tests on 11 semiconductors with no atom heavier than tellurium, r²SCAN's split-off energies were typically 5% under the measured ones (in Carrier and Wei, arXiv:cond-mat/0403409), while its gaps are usually too narrow, and its spin splittings have had only one test against measurement (Sakano et al., arXiv:1205.3005)."}, "notes": ["The bands, and so the gap, were made self-consistent with spin–orbit coupling, with no atom moved.", "The ground state's gap with the coupling is from another run, whose band edges were sought in another way.", "Coordinates of k are in the reciprocal axes of the conventional cell.", "The remaining notes are on the crystal's structure and ground state.", "With spin–orbit coupling a gap in r²SCAN+rVV10 is usually too narrow, so it needn't be nearer the real one than the gap without."], "caution": "The crystal's structure or ground state is in some doubt; see the notes after the results.", "structure": {"cell": {"a": 8.594, "c": 9.075}, "sites": [["Rb", "4b", 0, 0.5, 0], ["Au", "2a", 0, 0, 0.233], ["I", "2a", 0, 0, 0.8519], ["I", "8c", 0.2208, 0.2208, 0.2523]], "relaxed_in": "r²SCAN+rVV10", "starting_structure": "a calculated one from the Alexandria database"}, "values": {"r²SCAN_gap_without_the_coupling_eV": 0.56, "r²SCAN_gap_with_the_coupling_eV": 0.49, "valence_top_at": "near k = (0.02, 0, 0)", "conduction_bottom_at": "zone-boundary point k = (0, 0, 1)", "valence_spin_splitting_meV": 25, "valence_spin_splitting_coefficient_α_eV_Å": 0.84, "conduction_spin_splitting_meV": 0, "conduction_spin_splitting_coefficient_α_eV_Å": 0.13}, "ground_state": {"method": "r²SCAN+rVV10", "program": "dft", "energy_above_hull_meV_per_atom": 25, "magnetic_order": "none"}, "notes_on_the_results": {"notes": ["Without the coupling, neither edge is a threefold level that lies clear of the other bands, so no split-off energy is given.", "Spins at the valence edge: the band's two branches lie 25 meV apart. The edge lies 0.015 Å⁻¹ from Γ, where time reversal makes them meet, and 5.6 meV higher than the band there. Near Γ they part by 2αk, with a linear coefficient α of 0.84 eV Å across [0 0 1] and next to nothing along it. The two branches carry next to no spin. What they have is about 2% of a full spin, and its share on one axis, 50%, doesn't count.", "Spins at the conduction edge: the band's two branches lie within 1 meV of each other. Near the zone-boundary point k = (0, 0, 1) they part by 2αk, with a linear coefficient α of 0.13 eV Å across [0 0 1] and next to nothing along it. The spins circle round the point at right angles to k, in Rashba's pattern. Their component along any one axis makes up at most 50% of their squared length, with each direction of k weighted by its splitting squared. Rashba's pattern makes up 100% of the spins' squared length, with the same weights.", "The remaining notes are on the crystal's structure and ground state.", "The crystal's relaxation moved far from the starting structure.", "In our tests on compounds of Rh, Ir, Pd, Pt or Au with oxygen or a halogen, so narrow a gap in r²SCAN+rVV10 was typically 45 to 65% narrower than HSE06's, which may itself be too wide."]}, "run_times": {"this_property": ["r²SCAN single point, 2 runs (8 atoms): 11 s (3×3×3 k-mesh) and 17 s (5×5×5 k-mesh) on 4 vCPUs (Intel Xeon).", "r²SCAN single point with band energies, 2 runs (8 atoms, 4×4×4 k-mesh): 24 s (bands at 61 k-points) and 28 s (bands at 24 k-points) on 4 vCPUs.", "r²SCAN+SOC single point with band energies (8 atoms, 75 k-points, with a search for the band edges over many further k-points): 60 s on 16 vCPUs (Intel Xeon).", "Together these used 21 vCPU-minutes."]}}